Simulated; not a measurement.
{"fragment": "HCl", "formula": "HCl", "covered_by": "F*, 15 in the cell, or 12.1 a nm²", "face": "tetragonal WSi₂(112)", "about": "Part of a network of reactions for the thermal atomic layer deposition of WSi2 on itself. The slab was cut from the crystal at rev-vdW-DF2's lattice (a = 3.226, c = 7.858 Å), and is 8.4 Å thick, with its lowest 57% of atoms held and Si outermost. In rev-vdW-DF2 it had the lowest surface energy of 19 endings of 9 low-index faces that aren't polar, each in its smallest cell, at chemical potentials midway between those of the film's equilibria with its two neighbouring solids. In rev-vdW-DF2's tests of this slab with Cl, CO and an adatom, a finer k-mesh than the energies' moved an energy of adsorption by up to 0.005 eV (0.3%), a wider cell (where the site was the same) by 0.04 eV (2.4%), and more held layers by 0.09 eV (5.5%), where the percentages are of those energies' mean size. Its outer atoms shift off their symmetric places, in patterns that lie within 0.02 eV a cell of one another. The film is taken to be this form of the crystal, though it may grow in another, or be amorphous.", "method": "Plane-wave PAW DFT in our DFT code. rev-vdW-DF2 made the structures and vibrations, from starts that learned potentials proposed, and r²SCAN+rVV10, optB88-vdW and RPBE are single points on those structures. optB88-vdW is close kin to rev-vdW-DF2, so their agreement shows little. RPBE has no dispersion, so it binds large fragments too weakly, to the slab and to each other. A star marks what is adsorbed. Energies are electronic, with no zero-point energy unless they say so. PET-MAD ran with D3 dispersion. The slab is W24Si60, with its lowest 48 atoms held, in a cell of 1.24 nm² by 25 Å, with a dipole correction. Its k-mesh is 2×2 shifted for structures and 3×3 for energies, which are extrapolated from a Gaussian smearing of 0.2 eV. Each energy had a search for lower electronic states. rev-vdW-DF2's also tested for a magnet, and the other methods have spin only where it found one. In a bond or a structure the slab's atoms are marked (s) and the layer's (l), and z is from the slab's highest atom under the layer alone. Atoms count as bonded within 1.22 times the sum of their covalent radii plus 0.1 Å, and hollows of different stacking aren't told apart. Wavenumbers are with the slab held still, so by the reduced mass the stretch of a bond to one of its atoms is too low, by up to about half where that atom is much the lighter. The layer is held still too, so the stretch of a heavy atom's bond to one of its light atoms can be several times too low. The layer's copies are spectators, and whatever the equation names is added to them. Every structure has that same count, which stay whole on the slab but are arranged anew, and its energy is taken against the layer alone, as its own search arranged it, which needn't be the lowest way. What is added can squeeze the spectators into the rest of a small cell, which can cost more than on a wide face at this coverage. Only a metal atom that is added, bare or in a complex, may bond to spectators, and not if one of its ligands is their like. Any other bond to one counts as another species, and so as another step. Whether such a layer would form, or last at a process's temperature, isn't tested here.", "the_layer_alone_in_rev-vdW-DF2": {"copies_by_their_bonds": {"F to 1 Si": 10, "F to 1 Si and 1 W": 4, "F to 2 Si": 1}, "it_rebuilds_the_face": "It moves atoms of the slab by up to about 1.5 Å."}, "known_errors": ["Against 9 binding energies of H, O and small molecules on Ru, Rh and Ir, derived from measurements, the mean absolute error was 0.33 eV (29% of the mean size) in rev-vdW-DF2, 0.49 (43%) in r²SCAN+rVV10, 0.33 (29%) in optB88-vdW and 0.29 (25%) in RPBE. In rev-vdW-DF2, all of them were too strong. RPBE's error is mostly that of NH₃ and two alkanes, which it binds too weakly or not at all. In rev-vdW-DF2, 7 differences between them of over 0.2 eV (0.61 on average) were 25% off, and 100% had the right sign. So rev-vdW-DF2 missed our pass mark (0.2 eV and 25%, with differences under 50% off and 85% right in sign). Trends between faces are barely tested. No measured case had a halogen, a precursor or a large ligand, or was on Mo or a compound.", "That check is of clean faces. Among spectators only two values were checked, water's binding among O on Ru and CO's barrier to burning among O on Rh (with 0.44 of a layer, against the measured 0.5), and the mean absolute error was 0.18 eV (20% of the mean size) in rev-vdW-DF2, 0.33 (37%) in r²SCAN+rVV10, 0.18 (21%) in optB88-vdW and 0.27 (30%) in RPBE. These are too few for a pass.", "A lower arrangement may exist. A fragment that is no step's reactant has seldom had such a start.", "Of 161 random states and tops on covered faces, a search twice as long from another seed found one lower by over 0.1 eV for 29 (18%), by 1.12 eV at most, and only a higher one for 25. It found one for 1 of the 2 that had none.", "In 14 random cases with no spin in the narrower cells, VASP's r²SCAN+rVV10 gave the saddles' heights over their two ends within 0.008 eV of this program's on average (1.0% of their mean size), and 0.04 eV at worst."], "search": "The learned potential PET-MAD relaxed 124 starts, and then 64 changes to the lowest. Some were set aside, as one of the slab's atoms left its site (9 starts); it broke up (5 starts); a spectator rose out of contact with the slab (2 starts). Another learned potential relaxed the lowest again. DFT relaxed 5 of the proposed structures.", "reaction": "HCl(g) → HCl*", "its_energy_eV": {"covered": {"rev-vdW-DF2": -0.25, "r²SCAN+rVV10": -0.3, "optB88-vdW": -0.32, "RPBE": 0.08, "range": "0.40 eV, 168% of their mean size (0.07 eV without RPBE)", "signs": "differ, but only by RPBE's"}, "clean": {"rev-vdW-DF2": -0.27, "r²SCAN+rVV10": -0.29, "optB88-vdW": -0.3, "RPBE": 0.02}}, "rise_from_the_clean_face_eV": {"rev-vdW-DF2": 0.02, "r²SCAN+rVV10": -0.01, "optB88-vdW": -0.02, "RPBE": 0.07, "range": "0.09 eV, of values near zero (0.04 eV without RPBE)", "signs": "too near zero to tell"}, "in_rev-vdW-DF2": {"bonded": "it lies clear of the slab", "bonded_on_the_clean_face": "no bond to the slab", "bonds_to_the_slab_Å": "none, and the nearest contact is 3.64 Å", "own_bonds_Å": {"Cl1–H2": 1.29}, "bader_charge_e": 0.03, "bader_charges_e": {"Cl1": -0.27, "H2": 0.3}, "work_function_eV": {"the_layer_alone": 6.52, "with_it": 6.43}, "wavenumbers_cm-1": "21 56 60 145 251 2825", "to_the_nearest_spectators_Å": ["H2–F(l) 2.61", "Cl1–F(l) 3.20", "Cl1–F(l) 3.21"], "structure_Å": "Cl1 0.00 0.00 2.10; H2 0.42 1.22 2.13; F(l) 0.19 3.41 0.73; F(l) 1.82 1.37 -0.15; F(l) -1.63 -1.44 -0.26"}, "notes_on_the_results": {"doubts": ["HCl*, with the layer, moves an atom of the slab by about 1.48 Å, so it doesn't simply lie on the face as that was cut."]}, "run_times": ["a search for a fragment's layers with the learned potential PET-MAD (113 atoms): 4,293 s on 16 vCPUs (AMD EPYC).", "anneals by molecular dynamics, and relaxations with a learned potential, and not DFT (99 atoms): 111 s on one shared H100.", "relaxations with a learned potential, and not DFT, 2 runs (99 to 101 atoms): 1 to 3 s each on one shared H100.", "rev-vdW-DF2 relaxation of a slab in our DFT code, 10 runs (99 to 101 atoms): 69 to 210 s each on 16 vCPUs (AMD EPYC, Intel Xeon).", "rev-vdW-DF2 single point on a slab in our DFT code, with a search for lower electronic states, 3 runs (99 to 101 atoms): 65 to 290 s each on 16 vCPUs (AMD EPYC, Intel Xeon).", "a search for a fragment's poses with the learned potential PET-MAD (86 atoms): 154 s on 16 vCPUs (AMD EPYC).", "a search for a fragment's poses among spectators with the learned potential PET-MAD (101 atoms): 867 s on 16 vCPUs (AMD EPYC).", "r²SCAN+rVV10 single point on a slab in our DFT code, with a search for lower electronic states, 2 runs (99 to 101 atoms): 153 to 165 s each on 16 vCPUs (AMD EPYC, Intel Xeon).", "optB88-vdW single point on a slab in our DFT code, with a search for lower electronic states, 2 runs (99 to 101 atoms): 46 to 95 s each on 16 vCPUs (AMD EPYC, Intel Xeon).", "RPBE single point on a slab in our DFT code, with a search for lower electronic states, 2 runs (99 to 101 atoms): 27 to 41 s each on 16 vCPUs (AMD EPYC).", "rev-vdW-DF2 force constants of an adsorbate by finite differences in our DFT code (101 atoms): 359 s on 16 vCPUs (Intel Xeon)."]}